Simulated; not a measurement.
{"material": "ScNi₂Ga on Cd₂SeTe(001)", "family": "metallic compounds on III–V and II–VI semiconductors", "design": {"semiconductor": "Cd2SeTe", "face": "(001)", "contact": "ScNi2Ga"}, "name": "ScNi₂Ga on Cd₂SeTe(001)", "semiconductor": "Cd2SeTe", "semiconductor_face": "(001)", "contact": "ScNi2Ga", "contact_structure": "relaxed from COD 1523490", "contact_space_group": "Fm-3m", "spin": "none, so any magnetic order is left out", "terminating_element": null, "segregated_element": null, "method": "Periodic cells of alternating semiconductor and contact, each with two interfaces and its own orientation of the contact, which takes the strain. The learned potential PET-MAD chose each cell's endings and arrangement. Our DFT code then relaxed all but the semiconductor's middle in r²SCAN (PAW, 480 eV). A barrier joins r²SCAN's Fermi level to the bulk's HSE06 band edges through the electrostatic potential in that middle, with spin–orbit coupling in the valence edge. It and the interface energy are means of the cell's two interfaces. The interface energy is against the bulk semiconductor and the strained contact, whose strain energy is the learned potential's, at the chemical potentials given, which are in the middle of any range that is left free, and against the pure element for any added atoms. That with no reservoir has each cell at the potentials that favour it least, of those that the two crystals allow with the difference between the two mixed elements held as given. A relaxation has settled once its forces are under 0.12 eV/Å and the next step promises under 0.03 eV, or once they are under 0.35 eV/Å and two steps have gained under 0.03 eV.", "check_against_measurements": {"summary": "This method failed its comparison with measurements on such contacts. Against 47 published barriers of cleanly laid contacts on III–V crystals, nearly all pure metals and two on an antimony-covered face, it was 0.30 eV off (root mean square), and 0.19 eV too low on average. The difference between two contacts on one crystal was 0.22 eV off, which is worse than the 0.17 eV of predicting none, though the difference between two semiconductors under one metal did beat that. These compounds, the ordered alloys and interface energies are unchecked. So these values are this method's, and aren't known to be a real contact's.", "properties": {}}, "notes": ["every interface is clean and at 0 K; the search lets the outer 3 to 4 Å of each crystal mix, which for a reactive metal can take up most or all of the contact, as that may be only 11 Å thick", "the search is short and can miss the lowest arrangement, and the barriers have no image lowering or band bending", "the k-mesh is shifted to leave out the zone's centre, so states at a band's very edge aren't sampled; a negative barrier means that the Fermi level lies in the band, and its size is rough", "VASP supplied the band edges' small steps from the k-mesh to the true extrema, and the spin–orbit shift", "the two mixed elements' chemical potentials differ as the energies of formation of CdSe and CdTe do, or as nearly as the contact allows", "Cd₂SeTe is an ordered crystal, which stands for the alloy with equal parts", "a parent compound's calculated gap is 0.2 to 0.4 eV too narrow, so this crystal's is probably narrower than the real alloy's", "the comparison with measurements above has no II–VI crystal; in a separate one, electron barriers on ZnS, ZnTe and CdTe were nearly 0.4 eV too low"], "caution": "Some of these results are doubtful; see the notes after them.", "electron_barrier_eV": -0.36, "hole_barrier_eV": 1.46, "hse06_band_gap_eV": 1.1, "interface_energy_J_per_m2": -0.07, "interface_energy_with_no_reservoir_J_per_m2": 0.9, "values_are": "means over the cells", "cells_without_a_result": 0, "barrier_standard_error_eV": 0.09, "barrier_standard_error_is": "from the difference between a cell's two interfaces", "chemical_potentials_against_the_elements_eV": {"Cd": -0.55, "Se": -0.95, "Te": -0.55, "Sc": -0.76, "Ni": -0.38, "Ga": -0.76}, "cells": [{"contact_face": "(110)", "contact_strains_percent": [6.3, 0.2], "area_angstrom2": 81.0, "formula": "Cd31Ga19Ni37Sc23Se20Te17", "electron_barrier_eV": -0.35, "hole_barrier_eV": 1.45, "interface_energy_J_per_m2": 0.04, "rough_electron_barriers_at_the_semiconductors_upper_and_lower_faces_from_the_field_in_its_middle_eV": [-0.12, -0.58], "depth_of_the_deepest_atom_whose_bonding_differs_from_the_bulks_angstrom": 3.5, "k_mesh": [4, 2, 1], "largest_force_eV_per_angstrom": 0.086, "relaxation_settled": true, "thickest_mixed_layer_angstrom": 2.2, "contact_atoms": 79, "contact_atoms_over_3.6_angstrom_from_the_semiconductors": 52, "structure_from_the_learned_potential": {"lattice_angstrom": [[4.5, 4.501, 0.0], [-9.0, 9.002, 0.0], [-1.184, -0.813, 41.261]], "species": ["Ni", "Ga", "Ga", "Ni", "Ga", "Ni", "Sc", "Sc", "Sc", "Ni", "Ni", "Ni", "Se", "Ni", "Se", "Ga", "Ni", "Sc", "Sc", "Sc", "Se", "Se", "Cd", "Sc", "Te", "Cd", "Cd", "Te", "Te", "Te", "Cd", "Cd", "Cd", "Cd", "Se", "Se", "Se", "Se", "Cd", "Cd", "Cd", "Cd", "Te", "Te", "Te", "Te", "Cd", "Cd", "Cd", "Cd", "Se", "Se", "Se", "Se", "Cd", "Cd", "Cd", "Cd", "Te", "Te", "Te", "Te", "Cd", "Cd", "Cd", "Cd", "Se", "Se", "Se", "Se", "Cd", "Cd", "Cd", "Cd", "Te", "Te", "Te", "Te", "Cd", "Cd", "Cd", "Cd", "Se", "Se", "Se", "Sc", "Se", "Te", "Sc", "Sc", "Sc", "Ni", "Ni", "Ni", "Ni", "Ga", "Ga", "Ni", "Ga", "Ni", "Ni", "Ni", "Ni", "Ga", "Ni", "Ni", "Sc", "Ga", "Ga", "Sc", "Sc", "Ni", "Ni", "Ni", "Ni", "Ni", "Ni", "Ga", "Ga", "Ga", "Sc", "Sc", "Sc", "Ni", "Ni", "Ni", "Ni", "Ni", "Ni", "Ga", "Ga", "Ga", "Sc", "Sc", "Sc", "Ni", "Ni", "Ni", "Ni", "Ni", "Ni", "Ga", "Ga", "Ga", "Sc", "Sc", "Sc"], "cartesian_positions_angstrom": [[-5.191, 5.278, -17.732], [-2.68, 4.849, -17.649], [-5.694, 7.856, -17.701], [-2.215, 2.338, -17.622], [0.325, 1.826, -17.61], [-3.751, 12.779, -17.681], [-3.405, 10.195, -17.586], [2.652, 4.118, -17.498], [-0.422, 7.006, -17.271], [-3.261, 7.329, -17.532], [-0.181, 4.254, -17.464], [-6.181, 10.368, -17.493], [-1.987, 8.668, -15.873], [-4.657, 8.961, -15.779], [1.237, 5.512, -15.584], [-5.041, 11.492, -15.626], [1.401, 2.892, -15.593], [-4.438, 6.168, -15.457], [-7.371, 9.188, -15.423], [-1.438, 3.268, -15.323], [-2.741, 5.031, -13.9], [-5.712, 7.84, -13.904], [-3.896, 10.106, -13.509], [2.748, 4.042, -13.644], [0.258, 1.914, -13.442], [-2.01, 7.209, -12.425], [-1.463, 10.004, -12.232], [0.541, 6.637, -11.225], [-5.219, 11.492, -11.233], [-4.12, 6.695, -10.542], [-4.617, 9.201, -9.427], [0.039, 8.68, -9.269], [-0.066, 4.958, -9.173], [-4.525, 13.142, -9.132], [-2.291, 9.028, -7.902], [-6.792, 9.036, -7.852], [2.212, 4.504, -7.805], [-2.213, 4.457, -7.78], [-2.25, 6.751, -6.324], [-2.25, 11.252, -6.324], [-6.75, 11.252, -6.324], [2.25, 6.751, -6.324], [0.0, 6.751, -4.631], [-4.5, 6.751, -4.631], [-4.5, 11.252, -4.631], [0.0, 2.25, -4.631], [0.0, 9.002, -2.94], [-4.5, 9.002, -2.94], [0.0, 0.0, -2.94], [0.0, 4.501, -2.94], [-2.25, 9.002, -1.47], [-6.75, 9.002, -1.47], [2.25, 4.501, -1.47], [-2.25, 4.501, -1.47], [-2.25, 6.751, 0.0], [-2.25, 11.252, 0.0], [-6.75, 11.252, 0.0], [2.25, 6.751, 0.0], [0.0, 6.751, 1.693], [-4.5, 6.751, 1.693], [-4.5, 11.252, 1.693], [0.0, 2.25, 1.693], [0.0, 9.002, 3.384], [-4.5, 9.002, 3.384], [0.0, 0.0, 3.384], [0.0, 4.501, 3.384], [-2.25, 9.002, 4.854], [-6.75, 9.002, 4.854], [2.25, 4.501, 4.854], [-2.25, 4.501, 4.854], [-2.25, 6.751, 6.324], [-2.25, 11.252, 6.324], [-6.75, 11.252, 6.324], [2.25, 6.751, 6.324], [-0.049, 6.543, 8.11], [-4.51, 6.878, 7.973], [-4.513, 11.297, 8.052], [0.075, 2.415, 8.112], [-0.441, 9.018, 9.248], [-4.84, 9.121, 9.745], [-8.596, 9.074, 9.627], [0.466, 4.485, 10.226], [-2.527, 8.852, 10.983], [2.954, 5.135, 11.334], [-6.542, 7.96, 11.394], [-1.586, 6.419, 11.434], [-3.466, 4.175, 11.604], [0.962, 2.549, 12.399], [-5.381, 5.752, 12.837], [-1.972, 2.558, 13.172], [-8.336, 8.731, 13.251], [2.514, 4.309, 13.516], [-0.255, 7.529, 13.445], [-2.637, 5.364, 13.534], [-5.601, 8.36, 13.6], [-3.099, 7.855, 13.55], [-0.094, 5.081, 13.495], [-3.487, 10.354, 13.663], [-5.807, 10.777, 13.717], [-1.622, 9.199, 14.968], [-4.296, 6.577, 15.284], [1.216, 6.041, 15.28], [-4.901, 12.069, 15.489], [-6.81, 7.105, 15.412], [-1.326, 3.811, 15.457], [-7.17, 9.573, 15.53], [1.29, 3.233, 15.405], [-3.769, 4.085, 15.471], [-0.863, 1.012, 15.482], [-1.508, 6.481, 15.5], [-4.45, 9.294, 15.633], [-0.451, 7.411, 17.654], [-3.433, 10.564, 17.598], [2.492, 4.415, 17.491], [0.28, 2.189, 17.512], [-2.689, 5.193, 17.52], [-5.757, 8.098, 17.549], [-0.079, 4.827, 17.485], [-3.094, 7.731, 17.562], [-6.092, 10.839, 17.497], [-5.36, 5.51, 17.448], [-8.342, 8.593, 17.582], [-2.334, 2.556, 17.519], [-4.225, 6.652, 19.516], [-7.166, 9.744, 19.591], [-1.196, 3.678, 19.58], [1.019, 5.915, 19.564], [-1.963, 8.92, 19.523], [-5.019, 11.894, 19.578], [-3.814, 4.063, 19.591], [-6.819, 7.054, 19.596], [-0.862, 1.064, 19.583], [-4.582, 9.296, 19.533], [1.392, 3.318, 19.58], [-1.588, 6.278, 19.625], [-3.463, 10.394, 21.592], [2.507, 4.428, 21.651], [-0.618, 7.256, 21.844], [-2.622, 5.264, 21.804], [-5.674, 8.189, 21.594], [0.296, 2.203, 21.662], [-3.124, 7.761, 21.649], [-6.121, 10.791, 21.64], [-0.109, 4.762, 21.719], [-8.342, 8.565, 21.564], [-2.364, 2.57, 21.619], [-5.311, 5.516, 21.566]]}, "structure_relaxed_in_r2scan": {"lattice_angstrom": [[4.5, 4.501, 0.0], [-9.0, 9.002, 0.0], [-1.219, -0.852, 41.271]], "species": ["Ni", "Ga", "Ga", "Ni", "Ga", "Ni", "Sc", "Sc", "Sc", "Ni", "Ni", "Ni", "Se", "Ni", "Se", "Ga", "Ni", "Sc", "Sc", "Sc", "Se", "Se", "Cd", "Sc", "Te", "Cd", "Cd", "Te", "Te", "Te", "Cd", "Cd", "Cd", "Cd", "Se", "Se", "Se", "Se", "Cd", "Cd", "Cd", "Cd", "Te", "Te", "Te", "Te", "Cd", "Cd", "Cd", "Cd", "Se", "Se", "Se", "Se", "Cd", "Cd", "Cd", "Cd", "Te", "Te", "Te", "Te", "Cd", "Cd", "Cd", "Cd", "Se", "Se", "Se", "Se", "Cd", "Cd", "Cd", "Cd", "Te", "Te", "Te", "Te", "Cd", "Cd", "Cd", "Cd", "Se", "Se", "Se", "Sc", "Se", "Te", "Sc", "Sc", "Sc", "Ni", "Ni", "Ni", "Ni", "Ga", "Ga", "Ni", "Ga", "Ni", "Ni", "Ni", "Ni", "Ga", "Ni", "Ni", "Sc", "Ga", "Ga", "Sc", "Sc", "Ni", "Ni", "Ni", "Ni", "Ni", "Ni", "Ga", "Ga", "Ga", "Sc", "Sc", "Sc", "Ni", "Ni", "Ni", "Ni", "Ni", "Ni", "Ga", "Ga", "Ga", "Sc", "Sc", "Sc", "Ni", "Ni", "Ni", "Ni", "Ni", "Ni", "Ga", "Ga", "Ga", "Sc", "Sc", "Sc"], "cartesian_positions_angstrom": [[-5.184, 5.301, -17.764], [-2.674, 4.877, -17.679], [-5.678, 7.886, -17.749], [-2.171, 2.374, -17.66], [0.338, 1.843, -17.654], [-3.723, 12.834, -17.755], [-3.392, 10.221, -17.613], [2.66, 4.142, -17.534], [-0.398, 7.027, -17.282], [-3.254, 7.355, -17.54], [-0.196, 4.253, -17.414], [-6.261, 10.308, -17.442], [-1.987, 8.676, -15.899], [-4.643, 8.971, -15.79], [1.216, 5.478, -15.594], [-5.058, 11.527, -15.709], [1.393, 2.868, -15.632], [-4.427, 6.205, -15.524], [-7.388, 9.132, -15.429], [-1.456, 3.274, -15.359], [-2.829, 4.997, -13.853], [-5.641, 7.887, -13.865], [-3.857, 10.31, -13.618], [2.724, 4.008, -13.743], [0.252, 1.909, -13.468], [-2.069, 7.21, -12.437], [-1.312, 9.912, -12.454], [0.5, 6.645, -11.15], [-5.185, 11.441, -11.174], [-4.163, 6.686, -10.543], [-4.621, 9.176, -9.432], [-0.001, 8.725, -9.252], [-0.075, 4.936, -9.136], [-4.491, 13.114, -9.124], [-2.316, 9.027, -7.849], [-6.787, 9.03, -7.809], [2.228, 4.501, -7.786], [-2.226, 4.458, -7.75], [-2.25, 6.751, -6.324], [-2.25, 11.252, -6.324], [-6.75, 11.252, -6.324], [2.25, 6.751, -6.324], [0.0, 6.751, -4.631], [-4.5, 6.751, -4.631], [-4.5, 11.252, -4.631], [0.0, 2.25, -4.631], [0.0, 9.002, -2.94], [-4.5, 9.002, -2.94], [0.0, 0.0, -2.94], [0.0, 4.501, -2.94], [-2.25, 9.002, -1.47], [-6.75, 9.002, -1.47], [2.25, 4.501, -1.47], [-2.25, 4.501, -1.47], [-2.25, 6.751, 0.0], [-2.25, 11.252, 0.0], [-6.75, 11.252, 0.0], [2.25, 6.751, 0.0], [0.0, 6.751, 1.693], [-4.5, 6.751, 1.693], [-4.5, 11.252, 1.693], [0.0, 2.25, 1.693], [0.0, 9.002, 3.384], [-4.5, 9.002, 3.384], [0.0, 0.0, 3.384], [0.0, 4.501, 3.384], [-2.25, 9.002, 4.854], [-6.75, 9.002, 4.854], [2.25, 4.501, 4.854], [-2.25, 4.501, 4.854], [-2.25, 6.751, 6.324], [-2.25, 11.252, 6.324], [-6.75, 11.252, 6.324], [2.25, 6.751, 6.324], [-0.011, 6.516, 8.008], [-4.513, 6.839, 7.956], [-4.512, 11.285, 8.046], [0.074, 2.426, 8.1], [-0.46, 8.941, 9.224], [-4.841, 9.084, 9.726], [-8.616, 9.08, 9.638], [0.301, 4.559, 10.335], [-2.516, 8.819, 10.937], [2.929, 5.149, 11.314], [-6.555, 7.95, 11.39], [-1.643, 6.423, 11.671], [-3.467, 4.229, 11.593], [1.048, 2.527, 12.411], [-5.444, 5.782, 12.778], [-1.878, 2.602, 13.09], [-8.319, 8.747, 13.276], [2.539, 4.328, 13.544], [-0.101, 7.587, 13.456], [-2.781, 5.345, 13.651], [-5.583, 8.386, 13.644], [-3.145, 7.868, 13.65], [-0.094, 5.077, 13.564], [-3.53, 10.314, 13.725], [-5.824, 10.782, 13.789], [-1.566, 9.227, 14.906], [-4.31, 6.567, 15.396], [1.324, 6.178, 15.145], [-4.832, 12.107, 15.497], [-6.812, 7.087, 15.41], [-1.373, 3.768, 15.478], [-7.205, 9.554, 15.567], [1.273, 3.26, 15.431], [-3.801, 4.066, 15.563], [-0.851, 1.028, 15.488], [-1.477, 6.513, 15.506], [-4.438, 9.313, 15.729], [-0.472, 7.362, 17.723], [-3.432, 10.687, 17.619], [2.488, 4.42, 17.515], [0.236, 2.197, 17.54], [-2.716, 5.174, 17.519], [-5.811, 7.982, 17.54], [-0.118, 4.812, 17.474], [-3.116, 7.657, 17.549], [-6.106, 10.858, 17.482], [-5.426, 5.435, 17.456], [-8.356, 8.635, 17.652], [-2.375, 2.524, 17.529], [-4.214, 6.632, 19.51], [-7.101, 9.822, 19.598], [-1.189, 3.668, 19.575], [0.958, 5.897, 19.592], [-2.021, 8.846, 19.526], [-5.08, 11.835, 19.591], [-3.822, 4.054, 19.593], [-6.822, 7.036, 19.618], [-0.895, 1.07, 19.602], [-4.593, 9.273, 19.482], [1.374, 3.327, 19.578], [-1.627, 6.241, 19.657], [-3.478, 10.394, 21.572], [2.502, 4.444, 21.648], [-0.649, 7.216, 21.854], [-2.626, 5.281, 21.82], [-5.66, 8.162, 21.55], [0.263, 2.212, 21.643], [-3.142, 7.761, 21.647], [-6.134, 10.782, 21.664], [-0.135, 4.745, 21.74], [-8.333, 8.584, 21.522], [-2.378, 2.586, 21.611], [-5.322, 5.493, 21.546]]}}, {"contact_face": "(100)", "contact_strains_percent": [-4.9, -4.9], "area_angstrom2": 81.0, "formula": "Cd32Ga26Ni40Sc25Se22Te16", "electron_barrier_eV": -0.27, "hole_barrier_eV": 1.37, "interface_energy_J_per_m2": -0.09, "rough_electron_barriers_at_the_semiconductors_upper_and_lower_faces_from_the_field_in_its_middle_eV": [-0.44, -0.1], "k_mesh": [4, 4, 1], "largest_force_eV_per_angstrom": 0.087, "relaxation_settled": true, "thickest_mixed_layer_angstrom": 0.4, "contact_atoms": 91, "contact_atoms_over_3.6_angstrom_from_the_semiconductors": 72, "structure_from_the_learned_potential": {"lattice_angstrom": [[9.0, 0.0, 0.0], [0.0, 9.002, 0.0], [-0.231, -3.135, 43.431]], "species": ["Ga", "Ga", "Ga", "Ga", "Sc", "Ga", "Sc", "Sc", "Sc", "Sc", "Ni", "Ni", "Ni", "Ni", "Ni", "Ni", "Ni", "Ni", "Ni", "Ni", "Ga", "Ga", "Ga", "Ga", "Ga", "Sc", "Sc", "Sc", "Sc", "Sc", "Se", "Se", "Se", "Se", "Ga", "Se", "Cd", "Cd", "Cd", "Cd", "Te", "Te", "Te", "Te", "Cd", "Cd", "Cd", "Cd", "Se", "Se", "Se", "Se", "Cd", "Cd", "Cd", "Cd", "Te", "Te", "Te", "Te", "Cd", "Cd", "Cd", "Cd", "Se", "Se", "Se", "Se", "Cd", "Cd", "Cd", "Cd", "Te", "Te", "Te", "Te", "Cd", "Cd", "Cd", "Cd", "Se", "Se", "Se", "Se", "Cd", "Cd", "Cd", "Cd", "Te", "Te", "Te", "Te", "Cd", "Cd", "Cd", "Cd", "Se", "Se", "Se", "Se", "Se", "Sc", "Sc", "Sc", "Sc", "Sc", "Ga", "Ga", "Ga", "Ga", "Ga", "Ni", "Ni", "Ni", "Ni", "Ni", "Ni", "Ni", "Ni", "Ni", "Ni", "Sc", "Sc", "Sc", "Sc", "Sc", "Ga", "Ga", "Ga", "Ga", "Ga", "Ni", "Ni", "Ni", "Ni", "Ni", "Ni", "Ni", "Ni", "Ni", "Ni", "Ga", "Ga", "Ga", "Ga", "Ga", "Sc", "Sc", "Sc", "Sc", "Sc", "Ni", "Ni", "Ni", "Ni", "Ni", "Ni", "Ni", "Ni", "Ni", "Ni"], "cartesian_positions_angstrom": [[5.824, 5.576, -20.3], [4.251, 0.296, -20.269], [0.577, 7.494, -20.169], [7.796, 2.081, -19.928], [4.946, 2.94, -20.12], [2.261, 3.968, -19.855], [6.876, 8.24, -19.957], [3.266, 6.711, -19.903], [1.6, 1.133, -19.718], [8.519, 4.868, -19.814], [6.066, 1.201, -18.517], [4.166, 4.738, -18.316], [6.56, 3.7, -18.28], [1.458, 5.631, -18.148], [0.393, 3.009, -18.134], [8.571, 0.464, -18.098], [8.409, 7.058, -18.058], [1.642, 8.049, -17.952], [6.241, 6.085, -18.027], [3.889, 0.155, -17.825], [4.437, 2.494, -17.414], [3.631, 6.82, -17.181], [6.355, 8.276, -17.198], [1.667, 1.242, -16.933], [8.326, 4.895, -16.982], [2.28, 4.105, -16.399], [7.497, 2.076, -16.445], [0.121, 7.725, -15.848], [5.662, 4.974, -15.904], [4.123, 0.205, -15.336], [4.443, 2.837, -14.878], [6.858, 8.964, -14.679], [3.958, 6.62, -14.687], [1.62, 0.476, -14.421], [7.944, 4.459, -14.447], [1.308, 4.481, -13.898], [6.741, 6.421, -13.034], [6.873, 2.539, -12.919], [2.042, 2.326, -12.416], [2.254, 6.483, -12.314], [4.542, 2.241, -11.14], [8.851, 6.879, -10.996], [4.68, 6.716, -11.004], [8.789, 2.218, -10.806], [4.529, 0.031, -9.342], [8.97, 4.597, -9.297], [4.514, 4.435, -9.29], [-0.004, 8.981, -9.132], [6.705, 8.999, -7.779], [6.735, 4.503, -7.804], [2.302, -0.002, -7.827], [2.245, 4.506, -7.858], [6.75, 6.751, -6.324], [6.75, 2.25, -6.324], [2.25, 6.751, -6.324], [2.25, 2.25, -6.324], [0.0, 6.751, -4.631], [0.0, 2.25, -4.631], [4.5, 6.751, -4.631], [4.5, 2.25, -4.631], [0.0, 0.0, -2.94], [0.0, 4.501, -2.94], [4.5, 0.0, -2.94], [4.5, 4.501, -2.94], [6.75, 9.002, -1.47], [6.75, 4.501, -1.47], [2.25, 0.0, -1.47], [2.25, 4.501, -1.47], [6.75, 6.751, 0.0], [6.75, 2.25, 0.0], [2.25, 6.751, 0.0], [2.25, 2.25, 0.0], [0.0, 6.751, 1.693], [0.0, 2.25, 1.693], [4.5, 6.751, 1.693], [4.5, 2.25, 1.693], [0.0, 0.0, 3.384], [0.0, 4.501, 3.384], [4.5, 0.0, 3.384], [4.5, 4.501, 3.384], [6.75, 9.002, 4.854], [6.75, 4.501, 4.854], [2.25, 0.0, 4.854], [2.25, 4.501, 4.854], [6.75, 6.751, 6.324], [6.75, 2.25, 6.324], [2.25, 6.751, 6.324], [2.25, 2.25, 6.324], [-0.018, 6.818, 8.047], [0.007, 2.344, 8.104], [4.489, 6.584, 8.091], [4.513, 2.105, 7.964], [4.787, -0.109, 9.637], [4.482, 4.25, 9.678], [8.724, 4.592, 9.791], [0.152, 0.068, 9.77], [2.55, -0.036, 11.076], [6.836, 0.235, 11.24], [2.447, 3.834, 11.456], [6.493, 4.422, 11.406], [0.334, 6.486, 11.915], [2.974, 6.46, 12.002], [5.977, 2.22, 12.872], [7.661, 7.942, 13.508], [0.238, 4.361, 13.598], [2.22, 0.819, 13.595], [3.149, 3.624, 13.89], [6.493, 5.211, 13.982], [4.724, 8.634, 14.046], [8.506, 1.731, 14.062], [1.399, 7.137, 14.267], [3.681, 6.534, 14.332], [4.408, 1.868, 14.922], [6.792, 3.091, 15.027], [6.613, 0.625, 15.215], [1.376, 2.528, 15.326], [5.894, 7.025, 15.324], [0.306, 8.923, 15.367], [4.72, 4.506, 15.361], [1.985, 5.082, 15.382], [8.455, 6.164, 15.429], [4.737, 8.849, 16.883], [8.334, 1.726, 16.935], [6.626, 5.162, 16.953], [3.067, 3.394, 17.0], [1.288, 7.068, 17.014], [7.509, 7.958, 16.938], [2.043, 0.784, 17.012], [0.354, 4.356, 17.028], [3.947, 6.122, 17.042], [5.664, 2.502, 17.114], [0.243, 8.88, 18.483], [5.736, 7.074, 18.545], [2.162, 5.228, 18.612], [7.519, 3.466, 18.635], [3.883, 1.564, 18.623], [4.822, 4.348, 18.668], [1.177, 2.563, 18.578], [6.564, 0.666, 18.571], [3.058, 7.983, 18.592], [8.403, 6.159, 18.525], [1.201, 7.054, 20.117], [6.642, 5.251, 20.206], [2.986, 3.443, 20.212], [8.401, 1.632, 20.185], [4.808, 8.832, 20.273], [5.692, 2.483, 20.186], [2.029, 0.734, 20.18], [7.564, 7.944, 20.197], [3.939, 6.192, 20.205], [0.317, 4.368, 20.22], [6.694, 0.68, 21.828], [2.844, 7.962, 21.805], [8.516, 6.226, 21.892], [4.824, 4.338, 21.719], [1.174, 2.519, 21.86], [2.097, 5.33, 21.793], [7.52, 3.384, 21.754], [3.721, 1.662, 21.826], [0.332, 8.841, 22.005], [5.876, 7.011, 21.847]]}, "structure_relaxed_in_r2scan": {"lattice_angstrom": [[9.0, 0.0, 0.0], [0.0, 9.002, 0.0], [-0.237, -3.135, 43.427]], "species": ["Ga", "Ga", "Ga", "Ga", "Sc", "Ga", "Sc", "Sc", "Sc", "Sc", "Ni", "Ni", "Ni", "Ni", "Ni", "Ni", "Ni", "Ni", "Ni", "Ni", "Ga", "Ga", "Ga", "Ga", "Ga", "Sc", "Sc", "Sc", "Sc", "Sc", "Se", "Se", "Se", "Se", "Ga", "Se", "Cd", "Cd", "Cd", "Cd", "Te", "Te", "Te", "Te", "Cd", "Cd", "Cd", "Cd", "Se", "Se", "Se", "Se", "Cd", "Cd", "Cd", "Cd", "Te", "Te", "Te", "Te", "Cd", "Cd", "Cd", "Cd", "Se", "Se", "Se", "Se", "Cd", "Cd", "Cd", "Cd", "Te", "Te", "Te", "Te", "Cd", "Cd", "Cd", "Cd", "Se", "Se", "Se", "Se", "Cd", "Cd", "Cd", "Cd", "Te", "Te", "Te", "Te", "Cd", "Cd", "Cd", "Cd", "Se", "Se", "Se", "Se", "Se", "Sc", "Sc", "Sc", "Sc", "Sc", "Ga", "Ga", "Ga", "Ga", "Ga", "Ni", "Ni", "Ni", "Ni", "Ni", "Ni", "Ni", "Ni", "Ni", "Ni", "Sc", "Sc", "Sc", "Sc", "Sc", "Ga", "Ga", "Ga", "Ga", "Ga", "Ni", "Ni", "Ni", "Ni", "Ni", "Ni", "Ni", "Ni", "Ni", "Ni", "Ga", "Ga", "Ga", "Ga", "Ga", "Sc", "Sc", "Sc", "Sc", "Sc", "Ni", "Ni", "Ni", "Ni", "Ni", "Ni", "Ni", "Ni", "Ni", "Ni"], "cartesian_positions_angstrom": [[5.827, 5.547, -20.28], [4.264, 0.284, -20.273], [0.582, 7.498, -20.131], [7.808, 2.072, -19.873], [4.926, 2.923, -20.141], [2.253, 3.977, -19.89], [6.897, 8.212, -19.937], [3.269, 6.708, -19.874], [1.648, 1.135, -19.629], [8.531, 4.856, -19.782], [6.028, 1.174, -18.552], [4.134, 4.722, -18.329], [6.548, 3.719, -18.314], [1.473, 5.599, -18.152], [0.427, 2.992, -18.11], [8.594, 0.421, -18.134], [8.406, 7.032, -18.014], [1.66, 7.994, -17.888], [6.199, 6.123, -18.002], [3.831, 0.177, -17.82], [4.459, 2.497, -17.429], [3.69, 6.813, -17.177], [6.369, 8.306, -17.192], [1.601, 1.185, -16.873], [8.338, 4.87, -16.99], [2.294, 4.084, -16.369], [7.514, 2.073, -16.471], [0.058, 7.676, -15.789], [5.692, 4.946, -15.909], [4.123, 0.199, -15.344], [4.412, 2.834, -14.895], [6.857, 9.005, -14.654], [4.0, 6.589, -14.692], [1.638, 0.342, -14.307], [8.014, 4.512, -14.459], [1.351, 4.479, -13.851], [6.74, 6.377, -13.023], [6.834, 2.608, -13.007], [2.006, 2.284, -12.386], [2.251, 6.61, -12.383], [4.534, 2.255, -11.118], [8.861, 6.872, -10.958], [4.671, 6.741, -10.977], [8.724, 2.224, -10.803], [4.538, 0.05, -9.33], [8.986, 4.584, -9.298], [4.514, 4.453, -9.291], [0.004, 8.995, -9.132], [6.712, 9.002, -7.752], [6.74, 4.505, -7.78], [2.309, 0.003, -7.798], [2.25, 4.505, -7.824], [6.75, 6.751, -6.324], [6.75, 2.25, -6.324], [2.25, 6.751, -6.324], [2.25, 2.25, -6.324], [0.0, 6.751, -4.631], [0.0, 2.25, -4.631], [4.5, 6.751, -4.631], [4.5, 2.25, -4.631], [0.0, 0.0, -2.94], [0.0, 4.501, -2.94], [4.5, 0.0, -2.94], [4.5, 4.501, -2.94], [6.75, 9.002, -1.47], [6.75, 4.501, -1.47], [2.25, 0.0, -1.47], [2.25, 4.501, -1.47], [6.75, 6.751, 0.0], [6.75, 2.25, 0.0], [2.25, 6.751, 0.0], [2.25, 2.25, 0.0], [0.0, 6.751, 1.693], [0.0, 2.25, 1.693], [4.5, 6.751, 1.693], [4.5, 2.25, 1.693], [0.0, 0.0, 3.384], [0.0, 4.501, 3.384], [4.5, 0.0, 3.384], [4.5, 4.501, 3.384], [6.75, 9.002, 4.854], [6.75, 4.501, 4.854], [2.25, 0.0, 4.854], [2.25, 4.501, 4.854], [6.75, 6.751, 6.324], [6.75, 2.25, 6.324], [2.25, 6.751, 6.324], [2.25, 2.25, 6.324], [-0.002, 6.763, 8.053], [0.012, 2.311, 8.073], [4.493, 6.586, 8.057], [4.512, 2.118, 7.942], [4.741, -0.106, 9.627], [4.513, 4.256, 9.691], [8.896, 4.527, 9.851], [0.164, 0.037, 9.785], [2.546, 0.018, 11.117], [6.81, 0.27, 11.203], [2.435, 3.927, 11.401], [6.572, 4.496, 11.358], [0.351, 6.556, 11.941], [3.01, 6.532, 12.116], [6.044, 2.322, 12.866], [7.645, 7.995, 13.48], [0.27, 4.347, 13.562], [2.25, 0.703, 13.759], [3.07, 3.497, 13.905], [6.597, 5.192, 14.013], [4.831, 8.734, 13.94], [8.508, 1.738, 14.037], [1.273, 7.11, 14.266], [3.573, 6.839, 14.462], [4.487, 1.925, 14.907], [6.824, 3.13, 15.097], [6.636, 0.651, 15.258], [1.348, 2.512, 15.359], [5.853, 7.028, 15.262], [0.286, 8.942, 15.416], [4.618, 4.712, 15.132], [2.023, 5.11, 15.359], [8.413, 6.141, 15.445], [4.674, 8.848, 16.755], [8.317, 1.722, 16.96], [6.548, 5.134, 16.911], [3.12, 3.396, 16.924], [1.293, 7.081, 17.007], [7.476, 7.934, 16.897], [2.01, 0.802, 17.066], [0.337, 4.361, 16.963], [3.929, 6.118, 17.047], [5.683, 2.456, 17.139], [0.187, 8.864, 18.471], [5.71, 7.076, 18.517], [2.16, 5.201, 18.577], [7.517, 3.492, 18.628], [3.889, 1.544, 18.608], [4.803, 4.322, 18.685], [1.173, 2.624, 18.556], [6.505, 0.596, 18.554], [3.099, 7.993, 18.601], [8.371, 6.137, 18.467], [1.205, 7.047, 20.074], [6.632, 5.235, 20.206], [2.98, 3.447, 20.214], [8.38, 1.626, 20.162], [4.79, 8.816, 20.315], [5.69, 2.452, 20.197], [1.997, 0.743, 20.155], [7.56, 7.908, 20.197], [3.946, 6.183, 20.214], [0.303, 4.396, 20.231], [6.715, 0.64, 21.854], [2.776, 7.953, 21.786], [8.592, 6.277, 21.948], [4.835, 4.32, 21.715], [1.145, 2.536, 21.846], [2.078, 5.343, 21.822], [7.532, 3.353, 21.758], [3.679, 1.671, 21.821], [0.311, 8.844, 22.004], [5.926, 6.966, 21.891]]}}, {"contact_face": "(100)", "contact_strains_percent": [6.3, 6.3], "area_angstrom2": 40.5, "formula": "Cd16Ga9Ni16Sc11Se11Te8", "electron_barrier_eV": -0.46, "hole_barrier_eV": 1.56, "interface_energy_J_per_m2": -0.16, "k_mesh": [4, 4, 1], "largest_force_eV_per_angstrom": 0.075, "relaxation_settled": true, "thickest_mixed_layer_angstrom": 2.5, "contact_atoms": 36, "contact_atoms_over_3.6_angstrom_from_the_semiconductors": 25, "structure_from_the_learned_potential": {"lattice_angstrom": [[4.5, 4.501, 0.0], [-4.5, 4.501, 0.0], [-0.526, -2.759, 40.93]], "species": ["Sc", "Ga", "Ga", "Sc", "Ni", "Ni", "Ni", "Ni", "Ga", "Sc", "Sc", "Se", "Cd", "Se", "Se", "Sc", "Cd", "Te", "Te", "Cd", "Cd", "Se", "Se", "Cd", "Cd", "Te", "Te", "Cd", "Cd", "Se", "Se", "Cd", "Cd", "Te", "Te", "Cd", "Cd", "Se", "Se", "Cd", "Cd", "Te", "Te", "Cd", "Cd", "Se", "Se", "Sc", "Sc", "Ga", "Ga", "Ni", "Ni", "Ni", "Ni", "Ga", "Ga", "Sc", "Sc", "Ni", "Ni", "Ni", "Ni", "Sc", "Ga", "Sc", "Ga", "Ni", "Ni", "Ni", "Ni"], "cartesian_positions_angstrom": [[-0.438, 7.431, -19.42], [-2.582, 4.997, -19.198], [1.977, 4.982, -19.191], [-0.385, 2.818, -18.942], [-0.308, 5.338, -18.147], [1.594, 7.231, -18.057], [2.128, 2.758, -17.803], [4.167, 4.789, -17.697], [-0.28, 7.141, -16.507], [-2.231, 4.665, -16.388], [1.827, 5.007, -16.37], [0.315, 2.193, -16.228], [-0.154, 6.182, -14.018], [2.192, 4.672, -13.748], [-2.32, 4.354, -13.748], [1.183, 2.265, -13.714], [2.212, 6.804, -11.882], [-0.386, 6.766, -11.025], [0.266, 2.27, -10.95], [0.01, 4.583, -9.27], [0.008, 8.972, -9.268], [2.253, 4.519, -7.827], [-2.249, 4.483, -7.827], [-2.25, 6.751, -6.324], [2.25, 6.751, -6.324], [0.0, 6.751, -4.631], [0.0, 2.25, -4.631], [0.0, 0.0, -2.94], [0.0, 4.501, -2.94], [2.25, 4.501, -1.47], [-2.25, 4.501, -1.47], [-2.25, 6.751, 0.0], [2.25, 6.751, 0.0], [0.0, 6.751, 1.693], [0.0, 2.25, 1.693], [0.0, 0.0, 3.384], [0.0, 4.501, 3.384], [2.25, 4.501, 4.854], [-2.25, 4.501, 4.854], [-2.25, 6.751, 6.324], [2.25, 6.751, 6.324], [-0.005, 6.742, 8.052], [-0.005, 2.241, 8.053], [4.321, 4.491, 9.697], [-0.176, 4.492, 9.696], [-2.361, 4.483, 11.255], [2.138, 4.476, 11.257], [1.712, 6.726, 12.993], [1.707, 2.219, 13.009], [-0.772, 4.466, 13.43], [3.714, 4.472, 13.446], [-0.476, 6.723, 14.368], [-0.516, 2.219, 14.409], [-3.174, 4.472, 14.761], [1.338, 4.478, 14.762], [1.495, 6.72, 16.003], [1.475, 2.223, 16.009], [-0.866, 4.499, 16.076], [3.642, 4.458, 16.107], [-3.114, 4.438, 17.498], [-0.812, 2.218, 17.488], [1.413, 4.438, 17.497], [-0.821, 6.743, 17.523], [1.466, 2.174, 18.895], [-0.805, 4.424, 18.809], [1.425, 6.707, 18.896], [3.625, 4.531, 18.947], [-0.794, 7.013, 20.388], [1.437, 4.41, 20.288], [-0.782, 2.231, 20.256], [-3.323, 4.423, 20.376]]}, "structure_relaxed_in_r2scan": {"lattice_angstrom": [[4.5, 4.501, 0.0], [-4.5, 4.501, 0.0], [-0.559, -2.711, 40.881]], "species": ["Sc", "Ga", "Ga", "Sc", "Ni", "Ni", "Ni", "Ni", "Ga", "Sc", "Sc", "Se", "Cd", "Se", "Se", "Sc", "Cd", "Te", "Te", "Cd", "Cd", "Se", "Se", "Cd", "Cd", "Te", "Te", "Cd", "Cd", "Se", "Se", "Cd", "Cd", "Te", "Te", "Cd", "Cd", "Se", "Se", "Cd", "Cd", "Te", "Te", "Cd", "Cd", "Se", "Se", "Sc", "Sc", "Ga", "Ga", "Ni", "Ni", "Ni", "Ni", "Ga", "Ga", "Sc", "Sc", "Ni", "Ni", "Ni", "Ni", "Sc", "Ga", "Sc", "Ga", "Ni", "Ni", "Ni", "Ni"], "cartesian_positions_angstrom": [[-0.471, 7.404, -19.419], [-2.579, 4.967, -19.181], [1.97, 4.937, -19.178], [-0.39, 2.788, -18.913], [-0.316, 5.314, -18.103], [1.59, 7.196, -18.05], [2.126, 2.741, -17.785], [4.158, 4.756, -17.741], [-0.296, 7.148, -16.504], [-2.294, 4.65, -16.406], [1.838, 5.006, -16.397], [0.287, 2.177, -16.225], [-0.16, 6.33, -14.02], [2.155, 4.688, -13.749], [-2.276, 4.37, -13.741], [1.213, 2.273, -13.754], [2.191, 6.802, -11.939], [-0.37, 6.785, -10.944], [0.235, 2.266, -10.943], [0.03, 4.569, -9.28], [0.028, 8.991, -9.258], [2.264, 4.519, -7.786], [-2.229, 4.487, -7.787], [-2.25, 6.751, -6.324], [2.25, 6.751, -6.324], [0.0, 6.751, -4.631], [0.0, 2.25, -4.631], [0.0, 0.0, -2.94], [0.0, 4.501, -2.94], [2.25, 4.501, -1.47], [-2.25, 4.501, -1.47], [-2.25, 6.751, 0.0], [2.25, 6.751, 0.0], [0.0, 6.751, 1.693], [0.0, 2.25, 1.693], [0.0, 0.0, 3.384], [0.0, 4.501, 3.384], [2.25, 4.501, 4.854], [-2.25, 4.501, 4.854], [-2.25, 6.751, 6.324], [2.25, 6.751, 6.324], [-0.005, 6.739, 8.022], [-0.006, 2.243, 8.024], [4.324, 4.489, 9.713], [-0.174, 4.492, 9.72], [-2.375, 4.48, 11.25], [2.134, 4.473, 11.253], [1.738, 6.728, 13.037], [1.726, 2.209, 13.056], [-0.748, 4.461, 13.436], [3.716, 4.464, 13.459], [-0.408, 6.719, 14.413], [-0.464, 2.21, 14.47], [-3.217, 4.481, 14.773], [1.294, 4.474, 14.776], [1.582, 6.714, 15.951], [1.543, 2.226, 15.966], [-0.9, 4.498, 16.059], [3.618, 4.451, 16.093], [-3.138, 4.428, 17.529], [-0.823, 2.206, 17.478], [1.416, 4.426, 17.518], [-0.84, 6.74, 17.532], [1.481, 2.151, 18.87], [-0.804, 4.418, 18.786], [1.438, 6.697, 18.879], [3.59, 4.551, 18.932], [-0.805, 7.052, 20.365], [1.395, 4.385, 20.253], [-0.756, 2.254, 20.228], [-3.398, 4.425, 20.36]]}}], "notes_on_the_results": {"notes": ["in cells 1, 2 and 3 the two interfaces together are rich in the semiconductor's anions, as the search could choose among a face's endings and add atoms; a real contact with fewer to draw on could have another barrier", "at electron barriers under 0.14 eV the Fermi level is inside r²SCAN's own conduction band, whose electrons may hold the barrier up", "in 2 of its 3 cells the two crystals have mixed, so the interface isn't abrupt: the barrier there is that of the mixed layer found, and not of the contact's own crystal and face, and the interface energy includes the heat of that reaction, as far as this thin cell and short search let it go", "the search could add or remove atoms at the chemical potentials given, as if from a reservoir, and the interface energy includes what that gained; had the two crystals been their only source, with pure elements left over or the alloy's proportions shifted, the same cells would give 0.90 J/m², or less if those elements reacted in turn", "along (001) this ordered alloy is a stack of pure planes, and the search tried only three of each face's four endings, so which parent compound's layer meets the contact, and a surplus of up to a plane, may come from that limit or from only a slight preference"]}, "run_times": ["structure search with the learned potential PET-MAD, 3 runs (71 to 161 atoms): 659 to 776 s each on 16 vCPUs (Intel Xeon).", "r²SCAN relaxation in our DFT code, 3 runs (71 to 161 atoms): 57 to 1,124 s each on 16 vCPUs (AMD EPYC, Intel Xeon).", "r²SCAN single point in our DFT code (147 atoms): 1,260 s on 16 vCPUs (AMD EPYC).", "r²SCAN single point in our DFT code (161 atoms): 295 s on 60 vCPUs (AMD EPYC).", "r²SCAN single point in our DFT code (71 atoms): 114 s on 16 vCPUs (AMD EPYC)."]}